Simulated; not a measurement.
{"formula": "K3HgZn2F9", "space_group": "P-3m1", "property": "electric field gradients and quadrupole couplings", "method": {"name": "r²SCAN", "program": "dft", "known_error": "These runs use's own PAW data, which differ from the ground state's."}, "notes": ["The gradients are for atoms at rest. Vzz is the tensor's principal value of largest size. A coupling is the size of eQVzz/h, for the isotope's tabulated quadrupole moment Q (Stone, IAEA, INDC(NDS)-0833, 2021). A site's number counts its element's sites in the structure's order.", "Spin–orbit coupling is left out, which can move the gradients at and beside Hg. In our tests it moved some heavy elements' by next to nothing, and Bi's in Bi₂Se₃ by over half.", "We haven't compared a gradient at Hg with measurement, so the known error doesn't cover it.", "The remaining notes are on the crystal's structure and ground state.", "The gap of a halide in r²SCAN is typically 25 to 35% too narrow, by our tests."], "values": {"sites": {"K1": {"Vzz_1e21_V_per_m2": 0.043, "asymmetry": 0.0, "isotope": "39K", "quadrupole_coupling_size_MHz": 0.062, "highest_NQR_line_MHz": 0.031}, "K2": {"Vzz_1e21_V_per_m2": 0.34, "asymmetry": 0.0, "isotope": "39K", "quadrupole_coupling_size_MHz": 0.491, "highest_NQR_line_MHz": 0.245}, "Hg": {"Vzz_1e21_V_per_m2": -6.61, "asymmetry": 0.0, "Vzz_axis": "along c", "isotope": "201Hg", "quadrupole_coupling_size_MHz": 61.8, "highest_NQR_line_MHz": 30.9}, "Zn": {"Vzz_1e21_V_per_m2": 0.33, "asymmetry": 0.0, "isotope": "67Zn", "quadrupole_coupling_size_MHz": 0.978, "highest_NQR_line_MHz": 0.293}, "F1": {"Vzz_1e21_V_per_m2": 9.18, "asymmetry": 0.02}, "F2": {"Vzz_1e21_V_per_m2": 10.1, "asymmetry": 0.02}}}, "structure": {"cell": {"a": 5.889, "c": 7.385}, "sites": [["K", "1a", 0, 0, 0], ["K", "2d", "1/3", "2/3", 0.321], ["Hg", "1b", 0, 0, 0.5], ["Zn", "2d", "1/3", "2/3", 0.8486], ["F", "3e", 0.5, 0, 0], ["F", "6i", 0.1749, 0.8251, 0.6886]], "relaxed_in": "r²SCAN", "starting_structure": "a calculated one from the Alexandria database"}, "ground_state": {"method": "r²SCAN", "program": "dft", "energy_above_hull_meV_per_atom": 21, "magnetic_order": "none"}, "run_times": {"this_property": ["r²SCAN single point with electric field gradients (15 atoms, 240 k-points): 34 s on 4 vCPUs (Intel Xeon)."]}}